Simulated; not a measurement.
{"material": "amorphous P₂Zn₂O₇ on 4H-SiC", "family": "amorphous insulators on GaN and silicon carbide", "design": {"channel": "4H-SiC", "host": "P", "guest": "Zn", "share": 0.5, "nitrogen": 0}, "what": "one cell of amorphous P₂Zn₂O₇", "formula": "Zn22O77P22", "method": "Quenched from the melt with the learned potential PET-MAD, which also gave the vibrations, and relaxed with its cell in r²SCAN (our DFT code). The gap with vibrations is from one snapshot, so its difference from the gap at rest is noisy. A gap is at Γ. It passes over one filled level for every 20 anions, and up to as many empty ones that are spread over fewer than ten atoms. The optical permittivity is from r²SCAN in VASP.", "check_against_measurements": {"summary": "Barriers for holes were compared with 18 photoemission values from three groups, mostly of simple oxides on GaN. A change of insulator within one group's values was 0.63 eV off, against 1.03 eV for predicting no change, but among the metal oxides alone it was hardly better than predicting no change. Barriers for electrons failed the same check (1.6 eV off, no better than no change), and oxynitrides, the interface's own dipole and the other properties are unchecked.", "properties": {"barrier for holes": {"bar": "missed, with an error in a change of 0.63 eV, where 0.5 was allowed and predicting no change gives 1.03", "least_change_taken_as_resolved": "0.65 eV"}}, "failed": {"barrier for electrons": "an error in a change of 1.63 eV, against a bar of 0.50 and 1.60 for predicting no change"}}, "known_limit": "Against 12 measured cases on GaN and SiC, ten of this method's conduction edges were within about 0.8 eV, as often high as low. MgO's was about 3 eV too low, and that of an oxide of Al and Ti 1.5 eV too high. So a change in the barrier for electrons between insulators was no better than predicting none.", "caveats": ["By our own rule, a cell is partly crystallised if its cations' strongest Bragg peak is over half a perfect crystal's. Glassy ones have 0.15 to 0.4 of it, and some lie between.", "The hybrid's gaps of these glasses can miss those of real films by about 2 eV either way. Silica's is 9.9 eV against a measured 8.9 (Afanas'ev and Stesmans, 2000), and MgO's barriers on GaN are 2.3 eV for holes and 0.1 for electrons, against a measured 1.2 and 2.8 (Supardan and colleagues, 2019)."], "quench_ps": 15.0, "partly_crystallised": false, "density_g_cm3": 3.248, "optical_permittivity_zz": 2.471, "gap_ev": {"r2scan": 4.178, "hse06": 5.496, "dielectric_dependent_pbe0": 7.917, "dielectric_dependent_pbe0_with_vibrations": 7.563}, "cations": {"P": {"anions_around": 4.0, "median_bond_angstrom": 1.535}, "Zn": {"anions_around": 4.045, "median_bond_angstrom": 1.968}}, "largest_force_left_ev_angstrom": 0.047, "structure_from_learned_potential": {"lattice_angstrom": [[11.952, 0.0, 0.0], [0.0, 11.952, 0.0], [0.0, 0.0, 11.952]], "sites_fractional": [["O", 0.6356, 0.3572, 0.4479], ["O", 0.1013, 0.3956, 0.2163], ["O", 0.1192, 0.0413, 0.9009], ["O", 0.7272, 0.2278, 0.7341], ["O", 0.1422, 0.6426, 0.2254], ["O", 0.7146, 0.9348, 0.6397], ["O", 0.218, 0.823, 0.3612], ["Zn", 0.3479, 0.0164, 0.5637], ["O", 0.524, 0.0846, 0.7852], ["O", 0.7807, 0.9447, 0.2031], ["O", 0.3139, 0.5265, 0.3046], ["O", 0.6411, 0.9575, 0.4009], ["O", 0.1267, 0.5488, 0.9338], ["O", 0.8683, 0.2827, 0.3855], ["P", 0.4261, 0.5899, 0.3112], ["O", 0.4191, 0.6675, 0.1996], ["Zn", 0.5779, 0.2354, 0.8085], ["P", 0.4949, 0.4297, 0.6628], ["O", 0.3293, 0.0536, 0.8573], ["Zn", 0.8533, 0.3629, 0.2536], ["O", 0.9186, 0.2961, 0.6932], ["Zn", 0.7362, 0.8181, 0.123], ["Zn", 0.1773, 0.0881, 0.1487], ["P", 0.3756, 0.1414, 0.34], ["Zn", 0.576, 0.2237, 0.5224], ["O", 0.4916, 0.7523, 0.0296], ["P", 0.7956, 0.3357, 0.7238], ["O", 0.915, 0.0905, 0.738], ["O", 0.1218, 0.6211, 0.4861], ["P", 0.0658, 0.2867, 0.1621], ["P", 0.2487, 0.5169, 0.922], ["P", 0.1529, 0.1716, 0.6169], ["O", 0.0262, 0.7494, 0.0813], ["O", 0.2947, 0.0988, 0.4273], ["Zn", 0.2339, 0.664, 0.3842], ["O", 0.933, 0.6181, 0.2167], ["P", 0.9697, 0.1974, 0.7729], ["O", 0.2587, 0.4055, 0.851], ["O", 0.475, 0.0496, 0.3281], ["O", 0.5788, 0.7334, 0.8439], ["Zn", 0.4106, 0.0252, 0.1158], ["O", 0.7063, 0.1807, 0.3021], ["P", 0.2253, 0.9826, 0.9191], ["O", 0.7403, 0.1662, 0.5123], ["O", 0.5532, 0.107, 0.102], ["P", 0.4879, 0.7746, 0.1625], ["O", 0.5283, 0.3036, 0.6611], ["O", 0.9426, 0.302, 0.12], ["O", 0.1165, 0.9711, 0.2431], ["Zn", 0.6755, 0.059, 0.1976], ["P", 0.0341, 0.7021, 0.197], ["O", 0.6599, 0.8744, 0.986], ["P", 0.1126, 0.885, 0.334], ["P", 0.7394, 0.8238, 0.581], ["O", 0.5271, 0.5169, 0.3069], ["O", 0.3985, 0.9348, 0.7012], ["O", 0.9608, 0.2383, 0.8909], ["O", 0.5123, 0.4687, 0.782], ["Zn", 0.294, 0.7784, 0.7546], ["O", 0.8017, 0.7453, 0.6741], ["O", 0.474, 0.9122, 0.8985], ["P", 0.5305, 0.2317, 0.056], ["Zn", 0.9003, 0.3713, 0.9619], ["O", 0.3995, 0.6982, 0.6737], ["O", 0.0172, 0.7942, 0.2913], ["O", 0.3836, 0.4503, 0.6095], ["O", 0.5829, 0.5004, 0.5873], ["Zn", 0.0937, 0.9124, 0.5992], ["P", 0.436, 0.9988, 0.8041], ["O", 0.0619, 0.9417, 0.4387], ["O", 0.8738, 0.0737, 0.3832], ["O", 0.9873, 0.6624, 0.639], ["O", 0.5474, 0.3145, 0.1495], ["O", 0.194, 0.0474, 0.628], ["Zn", 0.7815, 0.0762, 0.6485], ["O", 0.6366, 0.7587, 0.5526], ["O", 0.7781, 0.6705, 0.0815], ["P", 0.1177, 0.6461, 0.6097], ["O", 0.6115, 0.2566, 0.9607], ["Zn", 0.0346, 0.1104, 0.3854], ["O", 0.9293, 0.7211, 0.8338], ["O", 0.1607, 0.5524, 0.6821], ["Zn", 0.5389, 0.3564, 0.3017], ["O", 0.2379, 0.8626, 0.8784], ["O", 0.6017, 0.7702, 0.2123], ["O", 0.095, 0.2003, 0.7359], ["Zn", 0.8015, 0.9172, 0.357], ["O", 0.7814, 0.4804, 0.1813], ["Zn", 0.4677, 0.6234, 0.7958], ["O", 0.4351, 0.2496, 0.373], ["O", 0.1702, 0.7631, 0.6369], ["P", 0.7958, 0.1763, 0.3951], ["O", 0.7619, 0.4019, 0.6168], ["Zn", 0.2794, 0.3061, 0.99], ["O", 0.4119, 0.668, 0.4111], ["O", 0.4101, 0.2213, 0.0113], ["O", 0.5142, 0.0771, 0.5307], ["O", 0.8256, 0.8341, 0.4871], ["O", 0.4438, 0.8974, 0.4721], ["O", 0.1465, 0.2468, 0.0678], ["O", 0.3269, 0.1382, 0.2214], ["O", 0.246, 0.2568, 0.6169], ["P", 0.5268, 0.9876, 0.4366], ["P", 0.5621, 0.8159, 0.9353], ["Zn", 0.0104, 0.6537, 0.9484], ["P", 0.6862, 0.455, 0.5164], ["O", 0.7511, 0.5376, 0.4561], ["P", 0.8443, 0.5729, 0.122], ["O", 0.4201, 0.878, 0.181], ["O", 0.3223, 0.6113, 0.881], ["Zn", 0.2141, 0.5019, 0.1781], ["O", 0.9149, 0.5251, 0.0238], ["O", 0.2654, 0.9968, 0.0438], ["O", 0.0701, 0.1872, 0.2448], ["Zn", 0.4779, 0.7476, 0.5482], ["P", 0.9259, 0.7551, 0.7135], ["O", 0.97, 0.87, 0.6877], ["O", 0.0653, 0.1803, 0.5268], ["Zn", 0.2447, 0.4115, 0.6823], ["O", 0.2886, 0.4696, 0.0396], ["O", 0.7988, 0.4054, 0.8281]]}, "structure_after_r2scan": {"lattice_angstrom": [[12.475, -0.252, -0.253], [-0.252, 11.718, 0.249], [-0.253, 0.249, 11.736]], "sites_fractional": [["O", 0.6339, 0.3474, 0.4601], ["O", 0.1062, 0.394, 0.228], ["O", 0.1737, 0.0505, 0.9653], ["O", 0.7124, 0.2431, 0.7264], ["O", 0.1457, 0.6459, 0.2225], ["O", 0.718, 0.9169, 0.6276], ["O", 0.2186, 0.8305, 0.3668], ["Zn", 0.3431, 0.0378, 0.5604], ["O", 0.5351, 0.0808, 0.8002], ["O", 0.7644, 0.9478, 0.197], ["O", 0.3071, 0.5311, 0.3145], ["O", 0.6272, 0.9791, 0.3893], ["O", 0.1276, 0.5571, 0.9315], ["O", 0.8826, 0.2767, 0.3818], ["P", 0.4186, 0.5904, 0.3303], ["O", 0.427, 0.6695, 0.2146], ["Zn", 0.5789, 0.2401, 0.8228], ["P", 0.4889, 0.4233, 0.6673], ["O", 0.3507, 0.0454, 0.8765], ["Zn", 0.85, 0.3527, 0.2418], ["O", 0.9071, 0.2937, 0.69], ["Zn", 0.7385, 0.8153, 0.1155], ["Zn", 0.1646, 0.0892, 0.1235], ["P", 0.3561, 0.1489, 0.3263], ["Zn", 0.6202, 0.2139, 0.5721], ["O", 0.4897, 0.7517, 0.0382], ["P", 0.7947, 0.3432, 0.7208], ["O", 0.9065, 0.0841, 0.7477], ["O", 0.1167, 0.6264, 0.4786], ["P", 0.0678, 0.2907, 0.1632], ["P", 0.2432, 0.526, 0.9229], ["P", 0.1388, 0.1748, 0.6212], ["O", 0.0325, 0.7567, 0.0748], ["O", 0.2851, 0.0997, 0.4202], ["Zn", 0.2341, 0.6675, 0.3853], ["O", 0.9442, 0.6123, 0.2096], ["P", 0.961, 0.1966, 0.7739], ["O", 0.2527, 0.4146, 0.8546], ["O", 0.4612, 0.0715, 0.3267], ["O", 0.5795, 0.7094, 0.8613], ["Zn", 0.4121, 0.0084, 0.1388], ["O", 0.7204, 0.1828, 0.2983], ["P", 0.2563, 0.9651, 0.9399], ["O", 0.7611, 0.1591, 0.5181], ["O", 0.5397, 0.1111, 0.1091], ["P", 0.5139, 0.7623, 0.1725], ["O", 0.5136, 0.295, 0.6719], ["O", 0.9494, 0.3083, 0.1179], ["O", 0.1252, 0.9588, 0.2161], ["Zn", 0.6592, 0.0567, 0.2033], ["P", 0.041, 0.7026, 0.1924], ["O", 0.6519, 0.8761, 0.9809], ["P", 0.1184, 0.8872, 0.3231], ["P", 0.7278, 0.7999, 0.5768], ["O", 0.51, 0.5132, 0.3404], ["O", 0.3912, 0.9592, 0.6943], ["O", 0.9589, 0.2351, 0.8931], ["O", 0.5054, 0.4657, 0.7874], ["Zn", 0.285, 0.7703, 0.7625], ["O", 0.8057, 0.7279, 0.6675], ["O", 0.4717, 0.8839, 0.8738], ["P", 0.5289, 0.2417, 0.0663], ["Zn", 0.9102, 0.3737, 0.9594], ["O", 0.3935, 0.7131, 0.6807], ["O", 0.0255, 0.789, 0.2896], ["O", 0.3824, 0.4501, 0.6101], ["O", 0.5796, 0.4911, 0.5933], ["Zn", 0.0996, 0.9155, 0.5884], ["P", 0.4421, 0.9981, 0.8054], ["O", 0.0698, 0.9504, 0.4208], ["O", 0.8715, 0.0618, 0.3909], ["O", 0.9848, 0.6605, 0.6251], ["O", 0.5548, 0.318, 0.165], ["O", 0.1856, 0.0535, 0.633], ["Zn", 0.8217, 0.0347, 0.6222], ["O", 0.6226, 0.7348, 0.5727], ["O", 0.7991, 0.6801, 0.0686], ["P", 0.1109, 0.6473, 0.6034], ["O", 0.6116, 0.2671, 0.9749], ["Zn", 0.0271, 0.1137, 0.3821], ["O", 0.9539, 0.7418, 0.8159], ["O", 0.1519, 0.5512, 0.6801], ["Zn", 0.5292, 0.3547, 0.3163], ["O", 0.2188, 0.8744, 0.8576], ["O", 0.6245, 0.7273, 0.2052], ["O", 0.0809, 0.1977, 0.7393], ["Zn", 0.7793, 0.9114, 0.351], ["O", 0.7905, 0.4784, 0.1648], ["Zn", 0.4602, 0.6195, 0.7944], ["O", 0.3935, 0.2704, 0.3423], ["O", 0.1621, 0.7658, 0.6369], ["P", 0.8054, 0.1711, 0.3959], ["O", 0.7677, 0.4212, 0.6136], ["Zn", 0.2817, 0.3134, 0.0015], ["O", 0.4037, 0.6718, 0.4256], ["O", 0.4148, 0.2471, 0.0132], ["O", 0.5204, 0.0955, 0.5274], ["O", 0.7919, 0.8056, 0.4694], ["O", 0.4448, 0.9103, 0.4732], ["O", 0.1422, 0.2649, 0.0654], ["O", 0.31, 0.1229, 0.206], ["O", 0.2259, 0.267, 0.6194], ["P", 0.5215, 0.0067, 0.4343], ["P", 0.5595, 0.8045, 0.9361], ["Zn", 0.0184, 0.6633, 0.9408], ["P", 0.6753, 0.4592, 0.5165], ["O", 0.7226, 0.5505, 0.4462], ["P", 0.8556, 0.5758, 0.1095], ["O", 0.4879, 0.8794, 0.2068], ["O", 0.3151, 0.6241, 0.8769], ["Zn", 0.213, 0.5051, 0.1818], ["O", 0.9211, 0.5332, 0.0114], ["O", 0.3133, 0.9191, 0.0478], ["O", 0.0685, 0.1788, 0.2378], ["Zn", 0.4715, 0.7605, 0.5544], ["P", 0.9281, 0.7562, 0.6913], ["O", 0.9567, 0.8746, 0.6399], ["O", 0.0508, 0.1773, 0.5294], ["Zn", 0.2454, 0.4202, 0.6815], ["O", 0.2854, 0.4818, 0.0449], ["O", 0.81, 0.4083, 0.8273]]}, "run_times": ["r²SCAN and HSE06 on the channel's crystal in our DFT code (8 atoms): 8 s on 16 vCPUs (Intel Xeon).", "melt, quench and vibrations of the glass with PET-MAD, 6 runs (121 atoms): 2,062 to 3,114 s each on 4 vCPUs (AMD EPYC).", "r²SCAN relaxation of the glass in our DFT code, 6 runs (121 atoms): 176 to 872 s each on 16 vCPUs (AMD EPYC, Intel Xeon).", "levels of the glass in our DFT code, once with HSE06 and twice with dielectric-dependent PBE0, 6 runs (121 atoms): 403 to 931 s each on 16 vCPUs (AMD EPYC, Intel Xeon).", "melt and quench of the insulator on the channel with PET-MAD, 10 runs (290 atoms): 1,083 to 2,043 s each on 16 vCPUs (AMD EPYC, Intel Xeon).", "r²SCAN relaxation of the stack in our DFT code, 10 runs (386 atoms): 323 to 937 s each on 16 vCPUs (Intel Xeon)."]}